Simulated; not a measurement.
{"material": "monolayer Bi₂Se₃ on Cr(110)", "family": "contacts to monolayer semiconductors", "design": {"channel": "Bi2Se3", "contact": "Cr", "face": null}, "system": "monolayer Bi₂Se₃ on Cr(110)", "channel": "Bi₂Se₃", "contact": "Cr", "contact_structure": "bcc", "contact_face": "(110)", "method": "One unstrained sheet on a slab of the contact, relaxed in r²SCAN+rVV10 by our DFT code, with 0.1 eV of Gaussian smearing, from a structure that the learned potential PET-MAD had chosen and relaxed. The Fermi level and the electrostatic potential are from r²SCAN+rVV10 single points in our DFT code. The work of separation is from r²SCAN+rVV10 single points on the whole and its two parts, in our DFT code. The free sheet's HSE06 band edges, from our DFT code, with spin–orbit shifts from HSE06 runs with and without the coupling in our DFT code, are placed by the electrostatic potential at the sheet's innermost atoms. The values are the cells' weighted mean. The check against measurements used spin–orbit shifts from r²SCAN+rVV10 in VASP, and wasn't repeated with the shifts that are used here.", "check_against_measurements": {"summary": "Against published spectra of 18 monolayers on clean conductors (such as those of Bruix et al.), hole barriers were 0.20 eV off (root mean square, and 0.64 at worst), and the change from one channel to another 0.13 eV off, while three monolayer transistors' electron barriers (Xing et al. and Liu et al.) were 0.16 to 0.63 eV under the calculated ones. The change from one contact to another is much less sure: in those spectra it was 0.23 eV off, no better than predicting no change (0.20), and in devices, mostly of thicker flakes that were calculated as one sheet, it was 0.34 eV off against 0.42, a gain that rests on one laboratory's series, with only 5 of 14 large calculated changes measured at half their size or more. One more measured contact gave no result, as its relaxation didn't settle. A later comparison, with one spectrum each of MoSSe, WSSe, PtTe₂, phosphorene, arsenene and PbI₂ (such as that of Sakano et al.), was worse: their hole barriers were 0.38 eV off (0.73 for phosphorene), and a change of channel 0.41 eV, against 0.73 for predicting none. Beyond those, only the dichalcogenides of Mo and W, PtSe₂, InSe and GaSe were compared. The other properties, the metallic compounds and most of the other contacts weren't.", "properties": {"electron barrier": {"bar": "missed, with an error of 0.23 eV in a change of contact in spectra, against 0.20 for predicting no change, though it met the bar in devices and, over all the spectra, for a change of channel", "least_change_taken_as_resolved": "0.45 eV"}, "hole barrier": {"bar": "missed, with an error of 0.23 eV in a change of contact in spectra, against 0.20 for predicting no change, though it met the bar in devices and, over all the spectra, for a change of channel", "least_change_taken_as_resolved": "0.45 eV"}}, "failed": {"a barrier's change between two contacts, against spectra": "an error in a change of 0.23 eV, against a bar of 0.40 and 0.20 for predicting no change, though it beat that against devices"}}, "limits": "This is an ideal, clean and static contact to an undoped sheet, unlike a metal that is evaporated straight onto one. The free sheet's edges are moved rigidly, which leaves out the contact's screening of the gap and the mixing of their states. Barriers read from transistors can be far lower. Only pure Fe, Co and Ni have spin, and no charge density wave is looked for, though a contact's free top layer can relax into one. The sheet can shift one thin slab's work function by up to about 0.3 eV.", "caution": "Some of these results are doubtful; see the notes after them.", "definitions": "The electron barrier is the sheet's conduction edge less the Fermi level, and the hole barrier the Fermi level less its valence edge. The spacing is between the two facing planes of atoms. The work of separation parts the two without letting either relax.", "free_sheet": {"structure": "quintuple layer", "lattice_A": [4.129, 4.129], "ionisation_energy_eV": 6.283, "electron_affinity_eV": 5.511}, "values": {"electron_barrier_eV": -0.7, "hole_barrier_eV": 1.472, "work_function_of_slab_underside_eV": 4.943, "vacuum_level_change_on_adding_sheet_eV": 0.029, "rigid_work_of_separation_J_per_m2": 4.831, "spacing_between_outer_planes_A": 1.882}, "cells": [{"contact_thickness": "5 planes", "contact_strains": [0.0344, -0.0255], "area_A2": 73.84, "weight": 0.5, "values": {"electron_barrier_eV": -0.683, "hole_barrier_eV": 1.454, "work_function_of_slab_underside_eV": 4.932, "vacuum_level_change_on_adding_sheet_eV": 0.056, "rigid_work_of_separation_J_per_m2": 4.55, "spacing_between_outer_planes_A": 1.894}, "largest_force_eV_per_A": 0.028, "structure_from_learned_potential": {"cell_A": [[4.129, 0.0, 0.0], [-2.065, 17.881, 0.0], [0.0, 0.0, 31.899]], "symbols": ["Bi", "Bi", "Se", "Se", "Se", "Bi", "Bi", "Se", "Se", "Se", "Bi", "Bi", "Se", "Se", "Se", "Bi", "Bi", "Se", "Se", "Se", "Bi", "Bi", "Se", "Se", "Se", "Cr", "Cr", "Cr", "Cr", "Cr", "Cr", "Cr", "Cr", "Cr", "Cr", "Cr", "Cr", "Cr", "Cr", "Cr", "Cr", "Cr", "Cr", "Cr", "Cr", "Cr", "Cr", "Cr", "Cr", "Cr", "Cr", "Cr", "Cr", "Cr", "Cr", "Cr", "Cr", "Cr", "Cr", "Cr", "Cr", "Cr", "Cr", "Cr", "Cr", "Cr", "Cr", "Cr", "Cr", "Cr", "Cr", "Cr", "Cr", "Cr", "Cr", "Cr", "Cr", "Cr", "Cr", "Cr", "Cr", "Cr", "Cr", "Cr", "Cr", "Cr", "Cr", "Cr", "Cr", "Cr"], "positions_A": [[0.99, 6.293, 22.797], [3.061, 7.28, 19.218], [0.995, 8.681, 20.492], [0.892, 6.801, 16.742], [3.104, 7.528, 24.39], [3.139, 9.874, 22.988], [5.063, 11.774, 17.439], [3.065, 12.441, 21.147], [3.256, 9.551, 16.761], [5.197, 10.881, 24.519], [1.025, 13.56, 23.088], [3.794, 14.327, 19.388], [0.949, 15.926, 21.464], [2.462, 14.13, 16.665], [3.072, 14.627, 24.82], [3.104, 16.999, 23.359], [5.803, 18.415, 19.135], [2.894, 19.48, 21.487], [4.213, 17.766, 16.643], [5.058, 18.397, 24.899], [0.904, 20.666, 23.356], [3.759, 20.638, 19.094], [1.069, 22.997, 20.92], [1.413, 21.733, 16.686], [2.921, 22.113, 24.7], [0.023, 0.002, 14.95], [2.033, 1.392, 14.812], [0.042, 2.71, 14.756], [2.014, 4.09, 14.81], [-0.009, 5.476, 14.934], [2.164, 6.874, 14.752], [0.014, 8.224, 14.939], [2.015, 9.672, 14.756], [-0.002, 10.984, 14.884], [2.054, 12.404, 14.881], [0.012, 13.735, 14.926], [2.036, 15.196, 14.677], [0.017, 16.446, 14.715], [2.065, 16.506, 12.86], [0.0, 17.881, 12.86], [0.0, 1.376, 12.86], [2.065, 2.751, 12.86], [0.0, 4.126, 12.86], [2.065, 5.502, 12.86], [0.0, 6.877, 12.86], [2.065, 8.253, 12.86], [0.0, 9.628, 12.86], [2.065, 11.004, 12.86], [0.0, 12.379, 12.86], [2.065, 13.755, 12.86], [0.0, 15.13, 12.86], [2.065, 15.13, 10.859], [0.0, 16.506, 10.859], [-2.065, 17.881, 10.859], [2.065, 1.376, 10.859], [0.0, 2.751, 10.859], [2.065, 4.126, 10.859], [0.0, 5.502, 10.859], [2.065, 6.877, 10.859], [0.0, 8.253, 10.859], [2.065, 9.628, 10.859], [0.0, 11.004, 10.859], [2.065, 12.379, 10.859], [0.0, 13.755, 10.859], [2.065, 13.755, 8.873], [0.0, 15.13, 8.873], [2.065, 16.506, 8.873], [0.0, 17.881, 8.873], [0.0, 1.376, 8.873], [2.065, 2.751, 8.873], [0.0, 4.126, 8.873], [2.065, 5.502, 8.873], [0.0, 6.877, 8.873], [2.065, 8.253, 8.873], [0.0, 9.628, 8.873], [2.065, 11.004, 8.873], [0.0, 12.379, 8.873], [2.065, 12.379, 7.0], [0.0, 13.755, 7.0], [2.065, 15.13, 7.0], [0.0, 16.506, 7.0], [0.0, 0.0, 7.0], [2.065, 1.376, 7.0], [0.0, 2.751, 7.0], [2.065, 4.126, 7.0], [0.0, 5.502, 7.0], [2.065, 6.877, 7.0], [0.0, 8.253, 7.0], [2.065, 9.628, 7.0], [0.0, 11.004, 7.0]]}, "structure_after_dft": {"cell_A": [[4.129, 0.0, 0.0], [-2.065, 17.881, 0.0], [0.0, 0.0, 31.899]], "symbols": ["Bi", "Bi", "Se", "Se", "Se", "Bi", "Bi", "Se", "Se", "Se", "Bi", "Bi", "Se", "Se", "Se", "Bi", "Bi", "Se", "Se", "Se", "Bi", "Bi", "Se", "Se", "Se", "Cr", "Cr", "Cr", "Cr", "Cr", "Cr", "Cr", "Cr", "Cr", "Cr", "Cr", "Cr", "Cr", "Cr", "Cr", "Cr", "Cr", "Cr", "Cr", "Cr", "Cr", "Cr", "Cr", "Cr", "Cr", "Cr", "Cr", "Cr", "Cr", "Cr", "Cr", "Cr", "Cr", "Cr", "Cr", "Cr", "Cr", "Cr", "Cr", "Cr", "Cr", "Cr", "Cr", "Cr", "Cr", "Cr", "Cr", "Cr", "Cr", "Cr", "Cr", "Cr", "Cr", "Cr", "Cr", "Cr", "Cr", "Cr", "Cr", "Cr", "Cr", "Cr", "Cr", "Cr", "Cr"], "positions_A": [[0.974, 6.274, 22.871], [3.027, 7.23, 19.344], [0.953, 8.645, 20.578], [0.777, 6.815, 16.732], [3.088, 7.578, 24.363], [3.106, 9.891, 22.875], [5.206, 11.754, 17.402], [3.092, 12.494, 20.986], [3.331, 9.563, 16.779], [5.152, 10.902, 24.398], [1.073, 13.567, 22.958], [4.053, 14.368, 19.305], [1.04, 15.989, 21.449], [2.583, 14.138, 16.702], [3.111, 14.562, 24.725], [3.161, 16.983, 23.358], [5.749, 18.468, 19.156], [2.917, 19.465, 21.519], [4.164, 17.834, 16.648], [5.134, 18.394, 24.911], [0.947, 20.654, 23.366], [3.684, 20.685, 19.107], [1.073, 22.94, 20.981], [1.442, 21.744, 16.682], [2.93, 22.095, 24.746], [0.001, 0.006, 14.902], [2.037, 1.41, 14.767], [0.038, 2.724, 14.744], [2.023, 4.112, 14.796], [0.001, 5.485, 14.897], [2.118, 6.873, 14.784], [0.011, 8.237, 14.89], [2.038, 9.65, 14.788], [-0.014, 10.994, 14.872], [2.054, 12.403, 14.851], [0.008, 13.741, 14.85], [2.035, 15.162, 14.704], [0.021, 16.45, 14.738], [2.065, 16.506, 12.871], [0.0, 17.881, 12.871], [0.0, 1.376, 12.871], [2.065, 2.751, 12.871], [0.0, 4.126, 12.871], [2.065, 5.502, 12.871], [0.0, 6.877, 12.871], [2.065, 8.253, 12.871], [0.0, 9.628, 12.871], [2.065, 11.004, 12.871], [0.0, 12.379, 12.871], [2.065, 13.755, 12.871], [0.0, 15.13, 12.871], [2.065, 15.13, 10.888], [0.0, 16.506, 10.888], [-2.065, 17.881, 10.888], [2.065, 1.376, 10.888], [0.0, 2.751, 10.888], [2.065, 4.126, 10.888], [0.0, 5.502, 10.888], [2.065, 6.877, 10.888], [0.0, 8.253, 10.888], [2.065, 9.628, 10.888], [0.0, 11.004, 10.888], [2.065, 12.379, 10.888], [0.0, 13.755, 10.888], [2.065, 13.755, 8.886], [0.0, 15.13, 8.886], [2.065, 16.506, 8.886], [0.0, 17.881, 8.886], [0.0, 1.376, 8.886], [2.065, 2.751, 8.886], [0.0, 4.126, 8.886], [2.065, 5.502, 8.886], [0.0, 6.877, 8.886], [2.065, 8.253, 8.886], [0.0, 9.628, 8.886], [2.065, 11.004, 8.886], [0.0, 12.379, 8.886], [2.065, 12.379, 7.003], [0.0, 13.755, 7.003], [2.065, 15.13, 7.003], [0.0, 16.506, 7.003], [0.0, 0.0, 7.003], [2.065, 1.376, 7.003], [0.0, 2.751, 7.003], [2.065, 4.126, 7.003], [0.0, 5.502, 7.003], [2.065, 6.877, 7.003], [0.0, 8.253, 7.003], [2.065, 9.628, 7.003], [0.0, 11.004, 7.003]]}}, {"contact_thickness": "6 planes", "contact_strains": [0.0344, -0.0255], "area_A2": 73.84, "weight": 0.5, "values": {"electron_barrier_eV": -0.718, "hole_barrier_eV": 1.49, "work_function_of_slab_underside_eV": 4.953, "vacuum_level_change_on_adding_sheet_eV": 0.002, "rigid_work_of_separation_J_per_m2": 5.112, "spacing_between_outer_planes_A": 1.869}, "largest_force_eV_per_A": 0.034, "structure_from_learned_potential": {"cell_A": [[4.129, 0.0, 0.0], [-2.065, 17.881, 0.0], [0.0, 0.0, 34.662]], "symbols": ["Bi", "Bi", "Se", "Se", "Se", "Bi", "Bi", "Se", "Se", "Se", "Bi", "Bi", "Se", "Se", "Se", "Bi", "Bi", "Se", "Se", "Se", "Bi", "Bi", "Se", "Se", "Se", "Cr", "Cr", "Cr", "Cr", "Cr", "Cr", "Cr", "Cr", "Cr", "Cr", "Cr", "Cr", "Cr", "Cr", "Cr", "Cr", "Cr", "Cr", "Cr", "Cr", "Cr", "Cr", "Cr", "Cr", "Cr", "Cr", "Cr", "Cr", "Cr", "Cr", "Cr", "Cr", "Cr", "Cr", "Cr", "Cr", "Cr", "Cr", "Cr", "Cr", "Cr", "Cr", "Cr", "Cr", "Cr", "Cr", "Cr", "Cr", "Cr", "Cr", "Cr", "Cr", "Cr", "Cr", "Cr", "Cr", "Cr", "Cr", "Cr", "Cr", "Cr", "Cr", "Cr", "Cr", "Cr", "Cr", "Cr", "Cr", "Cr", "Cr", "Cr", "Cr", "Cr", "Cr", "Cr", "Cr", "Cr", "Cr"], "positions_A": [[-0.358, 6.964, 25.12], [1.878, 7.9, 21.495], [-0.163, 9.323, 22.701], [-0.04, 7.146, 18.717], [1.742, 8.101, 26.725], [1.689, 10.588, 25.502], [2.412, 12.438, 21.487], [1.487, 13.306, 23.974], [2.083, 10.976, 18.662], [3.766, 11.416, 27.094], [-0.6, 14.426, 25.972], [0.382, 14.633, 21.63], [-0.534, 16.658, 24.34], [-0.046, 14.879, 18.657], [1.506, 15.394, 27.662], [1.543, 17.8, 26.072], [4.541, 18.704, 21.562], [1.513, 19.938, 23.976], [4.06, 18.14, 18.652], [3.62, 19.348, 27.534], [-0.495, 21.322, 25.731], [2.448, 20.924, 21.498], [-0.244, 23.678, 23.12], [2.148, 21.76, 18.632], [1.553, 22.833, 27.001], [-0.012, 0.035, 16.958], [2.072, 1.432, 16.666], [-0.011, 2.707, 16.66], [2.07, 4.108, 16.956], [0.005, 5.532, 16.897], [2.057, 6.926, 16.974], [0.001, 8.32, 16.711], [2.069, 9.592, 16.737], [0.005, 11.004, 16.972], [2.067, 12.393, 16.753], [0.004, 13.671, 16.694], [2.047, 15.09, 16.964], [0.007, 16.498, 16.883], [2.065, 16.506, 14.85], [0.0, 17.881, 14.85], [0.0, 1.376, 14.85], [2.065, 2.751, 14.85], [0.0, 4.126, 14.85], [2.065, 5.502, 14.85], [0.0, 6.877, 14.85], [2.065, 8.253, 14.85], [0.0, 9.628, 14.85], [2.065, 11.004, 14.85], [0.0, 12.379, 14.85], [2.065, 13.755, 14.85], [0.0, 15.13, 14.85], [2.065, 15.13, 12.854], [0.0, 16.506, 12.854], [-2.065, 17.881, 12.854], [2.065, 1.376, 12.854], [0.0, 2.751, 12.854], [2.065, 4.126, 12.854], [0.0, 5.502, 12.854], [2.065, 6.877, 12.854], [0.0, 8.253, 12.854], [2.065, 9.628, 12.854], [0.0, 11.004, 12.854], [2.065, 12.379, 12.854], [0.0, 13.755, 12.854], [2.065, 13.755, 10.859], [0.0, 15.13, 10.859], [2.065, 16.506, 10.859], [0.0, 17.881, 10.859], [0.0, 1.376, 10.859], [2.065, 2.751, 10.859], [0.0, 4.126, 10.859], [2.065, 5.502, 10.859], [0.0, 6.877, 10.859], [2.065, 8.253, 10.859], [0.0, 9.628, 10.859], [2.065, 11.004, 10.859], [0.0, 12.379, 10.859], [2.065, 12.379, 8.872], [0.0, 13.755, 8.872], [2.065, 15.13, 8.872], [0.0, 16.506, 8.872], [0.0, 0.0, 8.872], [2.065, 1.376, 8.872], [0.0, 2.751, 8.872], [2.065, 4.126, 8.872], [0.0, 5.502, 8.872], [2.065, 6.877, 8.872], [0.0, 8.253, 8.872], [2.065, 9.628, 8.872], [0.0, 11.004, 8.872], [2.065, 11.004, 7.0], [0.0, 12.379, 7.0], [2.065, 13.755, 7.0], [0.0, 15.13, 7.0], [2.065, 16.506, 7.0], [0.0, 17.881, 7.0], [0.0, 1.376, 7.0], [2.065, 2.751, 7.0], [0.0, 4.126, 7.0], [2.065, 5.502, 7.0], [0.0, 6.877, 7.0], [2.065, 8.253, 7.0], [0.0, 9.628, 7.0]]}, "structure_after_dft": {"cell_A": [[4.129, 0.0, 0.0], [-2.065, 17.881, 0.0], [0.0, 0.0, 34.662]], "symbols": ["Bi", "Bi", "Se", "Se", "Se", "Bi", "Bi", "Se", "Se", "Se", "Bi", "Bi", "Se", "Se", "Se", "Bi", "Bi", "Se", "Se", "Se", "Bi", "Bi", "Se", "Se", "Se", "Cr", "Cr", "Cr", "Cr", "Cr", "Cr", "Cr", "Cr", "Cr", "Cr", "Cr", "Cr", "Cr", "Cr", "Cr", "Cr", "Cr", "Cr", "Cr", "Cr", "Cr", "Cr", "Cr", "Cr", "Cr", "Cr", "Cr", "Cr", "Cr", "Cr", "Cr", "Cr", "Cr", "Cr", "Cr", "Cr", "Cr", "Cr", "Cr", "Cr", "Cr", "Cr", "Cr", "Cr", "Cr", "Cr", "Cr", "Cr", "Cr", "Cr", "Cr", "Cr", "Cr", "Cr", "Cr", "Cr", "Cr", "Cr", "Cr", "Cr", "Cr", "Cr", "Cr", "Cr", "Cr", "Cr", "Cr", "Cr", "Cr", "Cr", "Cr", "Cr", "Cr", "Cr", "Cr", "Cr", "Cr", "Cr"], "positions_A": [[0.291, 6.514, 24.938], [2.373, 7.508, 21.431], [0.323, 8.91, 22.723], [0.292, 7.115, 18.765], [2.375, 7.696, 26.502], [2.365, 10.106, 25.151], [3.858, 12.38, 21.115], [2.618, 12.801, 23.596], [1.958, 10.944, 18.723], [4.437, 11.036, 26.716], [0.379, 13.969, 25.556], [1.797, 14.554, 21.475], [0.286, 16.243, 23.937], [0.468, 14.878, 18.72], [2.581, 14.961, 27.269], [2.44, 17.354, 25.717], [5.298, 18.319, 21.388], [2.304, 19.633, 23.728], [4.01, 18.078, 18.711], [4.421, 18.844, 27.225], [0.262, 20.94, 25.529], [3.235, 20.525, 21.259], [0.348, 23.197, 22.982], [1.674, 21.813, 18.732], [2.3, 22.38, 26.859], [-0.006, 0.008, 16.956], [2.044, 1.404, 16.74], [0.011, 2.737, 16.759], [2.038, 4.118, 16.933], [-0.001, 5.519, 16.932], [2.075, 6.893, 16.957], [-0.021, 8.286, 16.764], [2.078, 9.586, 16.79], [-0.01, 11.003, 16.962], [2.091, 12.406, 16.826], [-0.036, 13.708, 16.766], [2.101, 15.111, 16.891], [0.003, 16.474, 16.915], [2.065, 16.506, 14.914], [0.0, 17.881, 14.914], [0.0, 1.376, 14.914], [2.065, 2.751, 14.914], [0.0, 4.126, 14.914], [2.065, 5.502, 14.914], [0.0, 6.877, 14.914], [2.065, 8.253, 14.914], [0.0, 9.628, 14.914], [2.065, 11.004, 14.914], [0.0, 12.379, 14.914], [2.065, 13.755, 14.914], [0.0, 15.13, 14.914], [2.065, 15.13, 12.928], [0.0, 16.506, 12.928], [-2.065, 17.881, 12.928], [2.065, 1.376, 12.928], [0.0, 2.751, 12.928], [2.065, 4.126, 12.928], [0.0, 5.502, 12.928], [2.065, 6.877, 12.928], [0.0, 8.253, 12.928], [2.065, 9.628, 12.928], [0.0, 11.004, 12.928], [2.065, 12.379, 12.928], [0.0, 13.755, 12.928], [2.065, 13.755, 10.945], [0.0, 15.13, 10.945], [2.065, 16.506, 10.945], [0.0, 17.881, 10.945], [0.0, 1.376, 10.945], [2.065, 2.751, 10.945], [0.0, 4.126, 10.945], [2.065, 5.502, 10.945], [0.0, 6.877, 10.945], [2.065, 8.253, 10.945], [0.0, 9.628, 10.945], [2.065, 11.004, 10.945], [0.0, 12.379, 10.945], [2.065, 12.379, 8.944], [0.0, 13.755, 8.944], [2.065, 15.13, 8.944], [0.0, 16.506, 8.944], [0.0, 0.0, 8.944], [2.065, 1.376, 8.944], [0.0, 2.751, 8.944], [2.065, 4.126, 8.944], [0.0, 5.502, 8.944], [2.065, 6.877, 8.944], [0.0, 8.253, 8.944], [2.065, 9.628, 8.944], [0.0, 11.004, 8.944], [2.065, 11.004, 7.059], [0.0, 12.379, 7.059], [2.065, 13.755, 7.059], [0.0, 15.13, 7.059], [2.065, 16.506, 7.059], [0.0, 17.881, 7.059], [0.0, 1.376, 7.059], [2.065, 2.751, 7.059], [0.0, 4.126, 7.059], [2.065, 5.502, 7.059], [0.0, 6.877, 7.059], [2.065, 8.253, 7.059], [0.0, 9.628, 7.059]]}}], "notes_on_the_results": {"notes": ["in the slab's own method the sheet's conduction edge lies at −0.19 eV from the Fermi level, so with 0.1 eV of smearing electrons enter that band and hold the Fermi level there; the electron barrier uses HSE06's edge with its spin–orbit shift, which lies at −0.51 eV from that one", "a negative electron barrier means that there is none, and its size is overstated, by up to 0.51 eV, since in the slab's own method, which has no spin–orbit coupling, that band begins to fill so much later", "a bond in the sheet has changed by over 10%, so the barriers only say where the free sheet's edges would lie"]}, "run_times": ["starting structure from the learned potential PET-MAD, 2 runs (90 to 103 atoms): 83 to 86 s each on 16 vCPUs (Intel Xeon).", "r²SCAN+rVV10 relaxation in our DFT code (90 atoms): 3,349 s on 16 vCPUs (Intel Xeon).", "r²SCAN+rVV10 single point in our DFT code, 2 runs (90 to 103 atoms): 142 to 152 s each on 60 vCPUs (AMD EPYC).", "r²SCAN+rVV10 single points on the whole and its two parts in our DFT code (90 atoms): 905 s on 16 vCPUs (Intel Xeon).", "r²SCAN+rVV10 relaxation in our DFT code (103 atoms): 2,111 s on 60 vCPUs (AMD EPYC).", "r²SCAN+rVV10 single points on the whole and its two parts in our DFT code (103 atoms): 434 s on 60 vCPUs (AMD EPYC).", "HSE06 run on the free sheet of Bi₂Se₃ for its spin–orbit shifts, without the coupling, started from r²SCAN, in our DFT code (5 atoms): 58 s on 16 vCPUs (Intel Xeon).", "HSE06 run on the free sheet of Bi₂Se₃ for its spin–orbit shifts, with the coupling, started from r²SCAN, in our DFT code (5 atoms): 725 s on 16 vCPUs (Intel Xeon)."]}